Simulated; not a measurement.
{"formula": "Sc6CrTe2", "space_group": "P-62m", "property": "magnetic moments under pressure", "method": {"name": "r²SCAN, from cells of slightly less and more volume with the shape and atoms relaxed, at 0 K", "program": "dft", "known_error": "In our tests of r²SCAN on three strongly magnetic metals, the net moment's fall with pressure was within 12% of the measured one in two of them, but three times too small in YFe₂, and in 29 crystals whose d ln m/d ln V was 1 or more, another meta-GGA found no magnetic order in half, and typically differed by a factor of two in the rest."}, "notes": ["The values leave out spin–orbit coupling.", "The remaining notes are on the crystal's structure and ground state.", "r²SCAN can give a metal moments that are too large, or that the real one lacks, and can choose the wrong order.", "r²SCAN puts the magnetic metals Cr, Fe and Co too low in energy beside many of their compounds, so this crystal's energy above the hull may be too high."], "values": {"log_moment_slope_with_log_volume": 1.16, "hydrostatic_bulk_modulus_GPa": 65.7}, "structure": {"cell": {"a": 7.7, "c": 3.974}, "sites": [["Sc", "3f", 0.3952, 0, 0], ["Sc", "3g", 0.7607, 0, 0.5], ["Cr", "1a", 0, 0, 0], ["Te", "2d", "1/3", "2/3", 0.5]], "relaxed_in": "r²SCAN", "starting_structure": "a calculated one from the Alexandria database"}, "ground_state": {"method": "r²SCAN", "program": "dft", "energy_above_hull_meV_per_atom": 7, "magnetic_order": "antiferromagnetic"}, "notes_on_the_results": {"notes": ["With 2% less and more volume (steps of 0.02 in ln V), and the shape and atoms relaxed, in the same magnetic order, the pressure changes by +1.37 and −1.26 GPa, which is a bulk modulus of 65.7 GPa. Each 1% of volume changes a by 0.27% and c by 0.46%.", "The integral of the spin density's size, which is 0.70 μB per atom, changes by −2.38% when squeezed and by +2.27% when stretched, so d ln m/d ln V is 1.16."]}, "run_times": {"this_property": ["r²SCAN relaxation in a fixed cell, 5 runs (18 atoms, 7×7×7 k-mesh, spin-polarised): from 41 s (1 step) to 93 s (4 steps) on 16 vCPUs (AMD EPYC), summing to 5.9 min."]}}